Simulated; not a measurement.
{"formula": "NaHgGaBr4", "space_group": "C2/m", "property": "electric field gradients and quadrupole couplings", "method": {"name": "r²SCAN+rVV10", "program": "dft", "known_error": "These runs use's own PAW data, which differ from the ground state's."}, "notes": ["The gradients are for atoms at rest. Vzz is the tensor's principal value of largest size. A coupling is the size of eQVzz/h, for the isotope's tabulated quadrupole moment Q (Stone, IAEA, INDC(NDS)-0833, 2021). A site's number counts its element's sites in the structure's order.", "Spin–orbit coupling is left out, which can move the gradients at and beside Hg. In our tests it moved some heavy elements' by next to nothing, and Bi's in Bi₂Se₃ by over half.", "We haven't compared a gradient at Hg with measurement, so the known error doesn't cover it.", "The remaining notes are on the crystal's structure and ground state.", "The gap of a halide in r²SCAN+rVV10 is typically 25 to 35% too narrow, by our tests."], "values": {"sites": {"Na": {"Vzz_1e21_V_per_m2": -0.26, "asymmetry": 0.33, "isotope": "23Na", "quadrupole_coupling_size_MHz": 0.663, "highest_NQR_line_MHz": 0.338}, "Hg": {"Vzz_1e21_V_per_m2": -2.33, "asymmetry": 0.2, "Vzz_axis": "towards a neighbouring Br", "isotope": "201Hg", "quadrupole_coupling_size_MHz": 21.8, "highest_NQR_line_MHz": 11.0}, "Ga": {"Vzz_1e21_V_per_m2": -4.53, "asymmetry": 0.7, "isotope": "69Ga", "quadrupole_coupling_size_MHz": 18.7, "highest_NQR_line_MHz": 10.1}, "Br1": {"Vzz_1e21_V_per_m2": 37.4, "asymmetry": 0.15, "isotope": "79Br", "quadrupole_coupling_size_MHz": 279, "highest_NQR_line_MHz": 140}, "Br2": {"Vzz_1e21_V_per_m2": 45.6, "asymmetry": 0.0, "isotope": "79Br", "quadrupole_coupling_size_MHz": 341, "highest_NQR_line_MHz": 170}, "Br3": {"Vzz_1e21_V_per_m2": 33.4, "asymmetry": 0.06, "isotope": "79Br", "quadrupole_coupling_size_MHz": 249, "highest_NQR_line_MHz": 125}}}, "structure": {"cell": {"a": 13.167, "b": 7.406, "c": 10.198, "beta": 113.4}, "sites": [["Na", "4i", 0.1777, 0, 0.4144], ["Hg", "4i", 0.4369, 0, 0.6973], ["Ga", "4i", 0.1782, 0, 0.7877], ["Br", "4i", 0.0199, 0, 0.8378], ["Br", "4i", 0.3376, 0, 0.9907], ["Br", "8j", 0.1611, 0.2492, 0.6327]], "relaxed_in": "r²SCAN+rVV10", "starting_structure": "a calculated one from the Alexandria database"}, "ground_state": {"method": "r²SCAN+rVV10", "program": "dft", "energy_above_hull_meV_per_atom": 87, "magnetic_order": "none"}, "run_times": {"this_property": ["r²SCAN+rVV10 single point with electric field gradients (14 atoms, 100 k-points): 18 s on 4 vCPUs (Intel Xeon)."]}}